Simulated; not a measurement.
{"formula": "Ba3Sr4(BO3)3F5", "space_group": "P6_3mc", "property": "point defect", "of": {"defect": "O vacancy", "site": ["O", "6c", 0.1657, 0.8343, 0.6241]}, "method": {"name": "r²SCAN supercell at one k-point, searched from several starting structures in PBEsol, corrected for its size, and set against HSE06's band edges", "program": "VASP 6.6.1, with our DFT code for the band edges and the permittivity, and pydefect 0.10.1 for the correction", "known_error": "Seven anion vacancies' levels were 0.6 eV from measured ones on average; formation energies were 0.5 eV off for Schottky and Frenkel pairs, nearly all in halides, and a like calculation of neutral oxygen vacancies was 0.8 eV off."}, "notes": ["The remaining notes are on the crystal's structure and ground state.", "The gap in r²SCAN is typically 20 to 30% too narrow, by our tests."], "caution": "Some of these results are doubtful; see the notes after them.", "structure": {"cell": {"a": 10.732, "c": 7.048}, "sites": [["Ba", "6c", 0.1409, 0.8591, 0], ["Sr", "2b", "1/3", "2/3", 0.2306], ["Sr", "6c", 0.4642, 0.5358, 0.6581], ["B", "6c", 0.1889, 0.8111, 0.4383], ["O", "6c", 0.1657, 0.8343, 0.6241], ["O", "12d", 0.0906, 0.402, 0.3444], ["F", "2a", 0, 0, 0.3993], ["F", "2b", "1/3", "2/3", 0.579], ["F", "6c", 0.4223, 0.5777, -0.0169]], "relaxed_in": "r²SCAN", "starting_structure": "a measured one from the Crystallography Open Database"}, "values": {"stable_charges": null, "transition_levels": null, "formation_energy_with_fermi_level_at_valence_band_top_eV": null, "formation_energy_with_fermi_level_in_mid_gap_eV": null}, "ground_state": {"method": "r²SCAN", "program": "our DFT code", "energy_above_hull_meV_per_atom": 0, "magnetic_order": "none"}, "notes_on_the_results": {"notes": ["Charges from +2 to −2 were calculated, in a supercell of 96 atoms whose images lie 10.7 Å apart. There, at one mean-value k-point, away from Γ, VASP relaxed ten defect structures with PBEsol, and then, with r²SCAN, the best at each charge that the defect held. A relaxation stops, often at its first step in the second functional, once it is predicted to gain under 4 meV more in the first or 8 meV in the second, and that gain is counted. One that runs out of steps may have up to 50 meV left. The size correction (after Kumagai and Oba) uses a static permittivity of 11.0 to 16.8 by axis. Of two sites it is on the one that is lowest at a charge of +2, by 0.03 eV in PBEsol. Its other charges were started only there, and on another site its levels may differ.", "The band edges are HSE06's, by our DFT code, 6.2 eV apart. Aligned by the mean electrostatic potential, HSE06's valence-band top lies 0.84 eV below r²SCAN's, and its conduction-band bottom 0.34 eV above r²SCAN's, whose gap is 5.01 eV with the supercell's settings. Unless it is said below, a deep level stays put while those edges move, so its depth changes by that edge's shift.", "The defect's levels aren't settled, since the perfect crystal itself gains by the distortion that the defect sets off.", "What follows is what came out all the same, and none of it is settled. Started from the distortion around one of the defect's states, the perfect supercell falls by 0.72 eV in PBEsol, and each state's energy may hold a gain of that kind. As the Fermi level rises through the gap, the defect's charge goes from +2 to +1, then 0, then −1, then −2. (+2/+1) lies 3.23 eV above the valence-band top and 2.96 eV below the conduction-band bottom. (+1/0) lies 4.15 eV above the valence-band top and 2.03 eV below the conduction-band bottom. (0/−1) lies 4.82 eV above the valence-band top and 1.37 eV below the conduction-band bottom. (−1/−2) lies 5.84 eV above the valence-band top and 0.35 eV below the conduction-band bottom.", "At a charge of +2, its nearest B (at first 1.38 Å away) moves about 0.35 Å outwards. At a charge of +1, with one unpaired electron and 82% of the atoms' spin on one B and two O, its nearest B (at first 1.38 Å away) moves about 0.05 Å outwards. At a charge of 0, its nearest B (at first 1.38 Å away) moves about 0.1 Å inwards. At a charge of −1, with one unpaired electron and 61% of the atoms' spin on one B, three Ba and one O, its nearest B (at first 1.38 Å away) moves by under 0.05 Å on average. At a charge of −2, its nearest B (at first 1.38 Å away) moves about 0.1 Å outwards.", "Formation energy, not settled: 0.13 eV with the Fermi level in mid-gap (−6.05 eV at the valence-band top and −0.39 eV at the conduction-band bottom), under the conditions of growth that favour the defect most, with a chemical potential, counted from the element at 0 K, of −5.09 eV for O, in equilibrium with solid BaF₂ from the Materials Project, solid Sr₃(BO₃)₂ from the Materials Project, solid Ba₅(BO₃)₃F, solid SrO from the Materials Project and solid Ba₂SrB₁₈ from the Materials Project. Under the conditions that favour it least, it costs 3.99 eV more. Where the energy is below zero, the defect would form until it had moved the Fermi level.", "At a charge of +1 the defect can capture a hole from the valence-band top, which frees 3.23 eV. Its luminescence isn't settled, since its levels aren't, so these numbers are only for information. The atoms then move, by 4.3 amu^½ Å in mass-weighted distance, and give 2.27 eV to phonons, so the emission peaks at 0.96 eV. Of that relaxation, 0.47 eV is the correction for the cell's size, mostly for the ions' polarisation beyond it. The motion and its forces are only those within the cell. By the forces that set off that motion, the phonons' mean energy is 76 meV, and so the Huang–Rhys factor is 30. That makes the band 0.98 eV wide at half its height in the cold, and 1.03 eV at 300 K. The two states' parabolas cross 0.10 eV up, which is the classical barrier to capture without light. Any error in HSE06's gap passes into these energies.", "The remaining notes are on the crystal's structure and ground state.", "The crystal's relaxation moved far from the starting structure."]}, "run_times": {"this_property": ["Our DFT code, r²SCAN single point (48 atoms, 36 k-points): 60 s on 4 vCPUs (AMD EPYC).", "Our DFT code, HSE06 single point (48 atoms, 12 k-points): 2.4 min on 16 vCPUs (AMD EPYC).", "Our DFT code, r²SCAN single point with band energies (48 atoms, 36 k-points, bands at 4 k-points): 21 s on 16 vCPUs (AMD EPYC).", "Our DFT code, r²SCAN DFPT Γ-point phonons, permittivity and Born charges with their ground state (48 atoms, 36 k-points, further k-points of its own for the field's response): 7.5 min on 16 vCPUs (AMD EPYC).", "pydefect, finite-size charge corrections, 15 runs: 2 to 3 s each on 4 vCPUs (AMD EPYC), summing to 32 s.", "Its runs, timed or not, include those on the perfect crystal, and any on an element, but not those behind its hull of competing phases."]}}